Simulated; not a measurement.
{"material": "amorphous SiO₂/largely crystalline HfO₂ with an oxide layer of 50% Mg and 50% U", "family": "dipole layers between amorphous silica and largely crystalline hafnia", "design": {"dopant": "U", "codopant": "Mg", "share": 50}, "added_cations_1e14_per_cm2": {"Mg": 3.63, "U": 3.63}, "method": "Learned potentials made this structure. NEP89 quenched the two films, and PET-MAD relaxed them, and then, with every mass set to 25 u, melted the middle of the stack at 5000 K, held it at 3200 K for 4.5 ps, cooled it to 1400 K in 9 ps and then to 100 K, and relaxed it. r²SCAN at 500 eV (PAW, Γ point, dipole correction) then relaxed it for up to 12 steps, towards 0.12 eV/Å. Atoms tagged 0 stayed where the potentials put them, and those tagged 2 moved as one body. The undoped stacks' and crystalline oxides' values were calculated beforehand in the DFT code, with the same PAW files. A threshold shift is the vacuum step of a blank, which is the same stack with a layer of HfO₂, less this stack's.", "check_against_measurements": "This method missed its check: for six elements, differences between mean shifts were 0.32 V off, where 0.25 was allowed and predicting no change gives 0.44. That supports a large change's direction, and not its size. The other quantities are unchecked. No measured shift was compared for U.", "limits": "There is no silicon channel, gate metal or fixed charge, and the layer was put at the interface by hand. The potentials have no explicit long-range electrostatics. PET-MAD's energies favour large dipoles more than r²SCAN's do, so it probably exaggerates differences between layers. The slab's free faces can set its gap. The melt's height is fixed by an assumed volume for each oxide, which the added thickness mostly repeats.", "note": "This is one small glass. Its step scatters from glass to glass by 0.6 to 1.2 V, depending on the layer, so only the mean of many is a prediction. A state's shares are as the DFT code divides it among the atoms, and another division would give other shares.", "zero_of_the_shifts": "The blank only adds HfO₂ to HfO₂, which should shift nothing, yet its vacuum step lies 0.26 ± 0.05 V from that of the stack with no layer, for an unknown cause. So the zero of these shifts is unsure by about that much, and those from the blank were mostly more negative than the measured ones.", "threshold_shift_of_all_cells_V": {"mean": -0.366, "standard_error": 0.068, "cells": 126, "mean_from_the_stack_with_no_layer": -0.092}, "r2SCAN": {"vacuum_step_hafnia_less_silica_eV": -2.262, "slab_gap_eV": 0.884, "highest_filled_state_shares": {"Si": 0.03, "O": 0.93, "Hf": 0.0, "U": 0.01, "Mg": 0.02}, "lowest_empty_state_shares": {"Si": 0.0, "O": 0.09, "Hf": 0.0, "U": 0.91, "Mg": 0.0}, "threshold_shift_V": 0.12, "largest_force_left_eV_per_angstrom": 0.057, "dopants": {"Mg": {"effective_coordination_number": 4.27, "oxygen_bond_angstrom": 2.012, "share_of_its_oxygens_on_Si": 0.43, "share_of_its_oxygens_on_Hf": 0.57}, "U": {"effective_coordination_number": 4.37, "oxygen_bond_angstrom": 1.994, "share_of_its_oxygens_on_Si": 0.44, "share_of_its_oxygens_on_Hf": 0.28}}, "Si_O_Si_bridges": 38, "oxygens_on_one_Si": 20, "O_O_bonds": 0}, "structure_from_the_learned_potentials": {"cell_angstrom": [10.5, 10.5, 29.0], "elements": "Si Si O O O Si O Si Si O O Si O O Si O O O O O O Si O O Si Si Si Si O O O Si O O O O Si O Si O O O O O Si O O O Si O O Si O Si O O Si O O O Si O Si O O O O O Si O Si O Hf O Hf O O O O O O O O O Hf Hf Hf Hf O O O O O O O Hf Hf Hf O O O O O Hf Hf O O O O Hf O Hf O O O Hf O Hf Hf O Hf O O Hf O O O O Hf Hf Hf O Hf O O O O O Hf O Hf O O O O O O O O O U O U O O O U O Mg Mg O Mg Mg O O O U O", "tags": "110100111011100001001011010000100110001000000011011111000101111100111011111111111121212121222112112221222221222212122122121212212121112121111222111111111111111111111111", "positions_angstrom": [[3.304, 6.34, 14.218], [5.643, 7.476, 9.377], [6.332, 1.3, 5.053], [4.2, 3.828, 12.827], [5.314, 8.679, 8.26], [4.929, 1.329, 5.906], [2.812, 3.303, 10.547], [7.208, 3.4, 10.181], [5.07, 5.404, 16.704], [9.841, 3.925, 6.78], [5.551, 3.47, 10.382], [0.986, 0.885, 14.028], [1.168, 10.395, 12.762], [1.359, 10.039, 5.299], [8.41, 9.022, 7.247], [3.289, 8.158, 5.48], [5.456, 6.79, 6.276], [8.911, 7.28, 10.627], [3.045, 9.826, 7.492], [9.927, 9.384, 6.818], [4.383, 6.502, 9.84], [8.284, 3.799, 7.241], [2.153, 0.373, 10.563], [7.23, 7.244, 13.424], [10.483, 0.13, 5.944], [4.638, 0.974, 16.451], [7.74, 1.018, 5.827], [6.879, 6.454, 6.97], [4.402, 2.863, 5.986], [0.426, 1.409, 6.814], [2.687, 7.596, 15.101], [3.821, 6.833, 6.259], [3.861, 0.31, 5.216], [7.8, 4.26, 11.404], [5.494, 6.943, 17.108], [8.003, 7.577, 6.642], [0.567, 2.962, 7.206], [3.082, 6.84, 7.737], [0.704, 0.054, 11.204], [7.867, 2.301, 6.814], [8.279, 9.181, 8.839], [9.19, 0.723, 5.073], [6.716, 6.516, 8.59], [3.444, 5.372, 5.632], [4.472, 10.071, 8.266], [1.948, 3.514, 6.632], [8.055, 1.692, 12.853], [4.49, 10.499, 9.779], [2.856, 9.693, 5.862], [4.053, 5.387, 15.382], [7.622, 1.825, 10.28], [3.322, 5.758, 8.876], [6.127, 8.084, 10.785], [8.453, 1.027, 11.426], [8.104, 3.951, 8.833], [0.556, 2.949, 8.824], [3.469, 4.04, 6.582], [4.311, 6.915, 13.115], [7.447, 10.14, 6.609], [9.979, 8.113, 13.068], [4.251, 3.138, 11.366], [10.081, 1.242, 11.2], [1.376, 3.868, 9.966], [6.241, 4.494, 16.15], [3.98, 4.497, 8.087], [5.157, 0.792, 7.44], [1.862, 5.332, 9.396], [6.054, 0.511, 19.571], [3.674, 0.236, 11.131], [7.414, 4.981, 6.546], [8.974, 8.816, 10.298], [8.205, 9.914, 11.299], [7.585, 4.049, 19.784], [4.318, 4.869, 18.039], [7.531, 9.926, 20.07], [8.917, 0.623, 16.887], [4.305, 1.839, 17.753], [10.125, 3.686, 17.564], [9.501, 5.185, 13.306], [6.222, 8.326, 20.357], [4.266, 1.57, 11.776], [1.863, 5.363, 19.268], [2.332, 9.622, 23.939], [5.634, 3.169, 20.289], [2.33, 2.937, 22.413], [1.601, 3.579, 18.202], [5.83, 8.186, 22.419], [8.152, 4.216, 16.687], [4.08, 6.783, 21.933], [9.122, 8.205, 20.389], [9.332, 9.618, 23.944], [7.58, 9.305, 22.126], [2.33, 1.561, 23.886], [1.491, 2.466, 13.765], [2.995, 3.174, 19.971], [4.082, 0.272, 23.511], [3.186, 3.376, 14.609], [0.37, 6.687, 19.707], [2.331, 6.812, 23.888], [0.58, 9.305, 22.123], [0.583, 6.784, 21.932], [8.069, 8.812, 15.666], [0.58, 4.055, 22.12], [5.83, 2.938, 22.413], [7.582, 0.271, 23.512], [2.328, 4.37, 23.94], [7.579, 6.785, 21.933], [0.932, 1.767, 18.819], [4.079, 1.534, 21.929], [7.581, 5.521, 23.512], [0.583, 1.533, 21.928], [9.331, 2.937, 22.413], [7.628, 5.457, 18.23], [5.832, 4.366, 23.942], [7.64, 2.861, 18.133], [4.08, 5.521, 23.514], [7.582, 1.533, 21.929], [8.074, 0.875, 14.909], [0.581, 5.521, 23.511], [9.331, 6.808, 23.886], [1.03, 10.241, 19.903], [4.081, 4.056, 22.125], [1.678, 8.291, 20.166], [9.331, 8.187, 22.417], [5.235, 8.51, 15.017], [4.084, 9.308, 22.122], [9.331, 1.557, 23.882], [8.714, 6.042, 15.765], [2.332, 8.188, 22.416], [7.612, 6.936, 19.679], [0.582, 0.272, 23.509], [9.104, 5.572, 20.192], [4.191, 4.892, 19.992], [9.114, 2.851, 20.29], [5.83, 9.615, 23.947], [0.052, 9.317, 10.4], [9.331, 4.368, 23.94], [0.996, 9.822, 17.878], [4.332, 1.505, 19.701], [6.067, 5.592, 20.207], [9.44, 1.838, 18.415], [5.832, 1.556, 23.88], [7.581, 4.056, 22.123], [5.828, 6.807, 23.888], [3.998, 9.942, 16.814], [9.397, 0.163, 19.631], [4.238, 1.783, 15.127], [1.911, 0.26, 15.208], [0.231, 8.495, 15.682], [10.238, 7.423, 18.075], [1.975, 9.031, 16.344], [2.143, 5.273, 13.834], [5.788, 8.517, 12.831], [6.224, 0.498, 16.232], [0.338, 4.241, 11.132], [7.571, 8.761, 18.274], [6.229, 8.816, 16.59], [8.108, 2.892, 15.123], [9.46, 9.115, 17.274], [0.719, 4.248, 13.014], [2.863, 0.245, 19.992], [8.104, 3.641, 13.242], [9.266, 5.525, 11.194], [4.081, 9.568, 12.188], [2.304, 3.528, 16.406], [9.955, 0.767, 14.445], [9.223, 7.151, 14.343], [6.792, 10.04, 13.623]]}, "structure_after_r2SCAN": {"cell_angstrom": [10.5, 10.5, 29.0], "elements": "Si Si O O O Si O Si Si O O Si O O Si O O O O O O Si O O Si Si Si Si O O O Si O O O O Si O Si O O O O O Si O O O Si O O Si O Si O O Si O O O Si O Si O O O O O Si O Si O Hf O Hf O O O O O O O O O Hf Hf Hf Hf O O O O O O O Hf Hf Hf O O O O O Hf Hf O O O O Hf O Hf O O O Hf O Hf Hf O Hf O O Hf O O O O Hf Hf Hf O Hf O O O O O Hf O Hf O O O O O O O O O U O U O O O U O Mg Mg O Mg Mg O O O U O", "tags": "110100111011100001001011010000100110001000000011011111000101111100111011111111111121212121222112112221222221222212122122121212212121112121111222111111111111111111111111", "positions_angstrom": [[3.189, 6.376, 14.175], [5.621, 7.463, 9.347], [6.332, 1.3, 5.053], [4.141, 3.842, 12.825], [5.314, 8.679, 8.26], [4.929, 1.329, 5.906], [2.772, 3.294, 10.56], [7.162, 3.391, 10.144], [4.9, 5.422, 16.709], [9.841, 3.925, 6.78], [5.507, 3.463, 10.369], [0.869, 0.919, 14.025], [1.083, 10.406, 12.788], [1.359, 10.039, 5.299], [8.41, 9.022, 7.247], [3.289, 8.158, 5.48], [5.456, 6.79, 6.276], [8.877, 7.28, 10.641], [3.045, 9.826, 7.492], [9.927, 9.384, 6.818], [4.377, 6.491, 9.837], [8.284, 3.799, 7.241], [2.106, 0.4, 10.6], [7.157, 7.252, 13.334], [10.483, 0.13, 5.944], [4.474, 0.97, 16.399], [7.74, 1.018, 5.827], [6.879, 6.454, 6.97], [4.402, 2.863, 5.986], [0.426, 1.409, 6.814], [2.535, 7.648, 15.014], [3.821, 6.833, 6.259], [3.861, 0.31, 5.216], [7.747, 4.246, 11.374], [5.343, 6.953, 17.131], [8.003, 7.577, 6.642], [0.567, 2.962, 7.206], [3.082, 6.84, 7.737], [0.651, 0.066, 11.217], [7.867, 2.301, 6.814], [8.279, 9.181, 8.839], [9.19, 0.723, 5.073], [6.716, 6.516, 8.59], [3.444, 5.372, 5.632], [4.472, 10.071, 8.266], [1.948, 3.514, 6.632], [7.932, 1.676, 12.812], [4.453, 10.499, 9.782], [2.856, 9.693, 5.862], [3.894, 5.454, 15.379], [7.576, 1.814, 10.237], [3.312, 5.755, 8.868], [6.094, 8.085, 10.762], [8.389, 1.021, 11.395], [8.104, 3.951, 8.833], [0.556, 2.949, 8.824], [3.469, 4.04, 6.582], [4.235, 6.95, 13.107], [7.447, 10.14, 6.609], [9.873, 8.12, 13.088], [4.213, 3.146, 11.364], [10.016, 1.246, 11.203], [1.356, 3.874, 9.953], [6.035, 4.478, 16.128], [3.98, 4.497, 8.087], [5.157, 0.792, 7.44], [1.854, 5.333, 9.394], [5.835, 0.465, 19.505], [3.636, 0.261, 11.12], [7.414, 4.981, 6.546], [8.945, 8.811, 10.298], [8.146, 9.902, 11.302], [7.354, 3.985, 19.745], [4.112, 4.892, 18.022], [7.31, 9.903, 20.064], [8.744, 0.577, 16.828], [4.083, 1.793, 17.71], [9.926, 3.658, 17.507], [9.42, 5.182, 13.278], [5.993, 8.299, 20.31], [4.246, 1.577, 11.782], [1.603, 5.313, 19.222], [2.095, 9.56, 23.895], [5.405, 3.112, 20.25], [2.093, 2.875, 22.37], [1.402, 3.539, 18.14], [5.593, 8.124, 22.376], [7.959, 4.207, 16.661], [3.844, 6.721, 21.89], [8.882, 8.158, 20.343], [9.095, 9.556, 23.9], [7.343, 9.243, 22.083], [2.093, 1.499, 23.842], [1.413, 2.476, 13.753], [2.782, 3.128, 19.901], [3.846, 0.21, 23.467], [3.091, 3.41, 14.588], [0.122, 6.639, 19.666], [2.094, 6.75, 23.845], [0.344, 9.243, 22.08], [0.346, 6.722, 21.889], [7.942, 8.704, 15.662], [0.343, 3.993, 22.077], [5.594, 2.876, 22.37], [7.345, 0.209, 23.468], [2.091, 4.308, 23.896], [7.342, 6.723, 21.889], [0.722, 1.719, 18.76], [3.842, 1.472, 21.886], [7.344, 5.459, 23.469], [0.346, 1.471, 21.884], [9.094, 2.875, 22.37], [7.399, 5.422, 18.198], [5.595, 4.304, 23.899], [7.449, 2.831, 18.077], [3.843, 5.459, 23.471], [7.345, 1.471, 21.885], [7.944, 0.916, 14.871], [0.344, 5.459, 23.468], [9.094, 6.746, 23.843], [0.802, 10.195, 19.895], [3.844, 3.994, 22.082], [1.429, 8.245, 20.122], [9.094, 8.125, 22.374], [5.181, 8.422, 15.02], [3.847, 9.246, 22.078], [9.094, 1.495, 23.838], [8.557, 5.984, 15.705], [2.095, 8.126, 22.373], [7.358, 6.881, 19.655], [0.345, 0.21, 23.466], [8.867, 5.524, 20.149], [3.977, 4.848, 19.981], [8.888, 2.791, 20.246], [5.593, 9.553, 23.904], [0.016, 9.318, 10.429], [9.094, 4.306, 23.897], [0.815, 9.771, 17.84], [4.104, 1.452, 19.659], [5.842, 5.537, 20.189], [9.242, 1.807, 18.373], [5.595, 1.494, 23.837], [7.344, 3.994, 22.08], [5.591, 6.745, 23.845], [3.847, 9.915, 16.714], [9.177, 0.107, 19.555], [4.074, 1.771, 15.075], [1.732, 0.248, 15.252], [0.119, 8.497, 15.654], [10.034, 7.392, 18.018], [1.847, 9.02, 16.337], [2.042, 5.305, 13.777], [5.728, 8.519, 12.764], [6.062, 0.508, 16.212], [0.294, 4.252, 11.099], [7.365, 8.744, 18.232], [6.114, 8.816, 16.572], [7.924, 2.913, 15.073], [9.296, 9.098, 17.254], [0.644, 4.242, 12.969], [2.632, 0.194, 19.959], [7.987, 3.639, 13.196], [9.21, 5.495, 11.093], [4.045, 9.578, 12.183], [2.147, 3.541, 16.355], [9.837, 0.857, 14.426], [9.122, 7.099, 14.31], [6.665, 10.031, 13.682]]}, "run_times": ["melt and quench of 2 cells with the learned potential PET-MAD, 64 runs (168 atoms): 2,465 to 4,937 s each on 4 vCPUs (AMD EPYC, Intel Xeon).", "r²SCAN relaxation, 128 runs (168 atoms): 427 to 2,432 s each on 16 vCPUs (AMD EPYC, Intel Xeon).", "HSE06 single point, 4 runs (168 atoms): 837 to 1,033 s each on 16 vCPUs (AMD EPYC)."]}